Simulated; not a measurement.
{"material": "amorphous HfO₂ on InAlAs₂", "family": "amorphous insulators on silicon, germanium and other cubic channels", "design": {"channel": "InAlAs2", "host": "Hf", "guest": null, "share": 0.5, "nitrogen": 0}, "what": "one periodic stack of amorphous HfO₂ and InAlAs₂(001), with two interfaces", "formula": "Al24Hf46In24As40O104", "method": "A stack is periodic, with two abrupt interfaces on InAlAs₂(001), and has no native oxide, interlayer, hydrogen or fixed charge. Both of the channel's faces end in Al and In. The insulator has just enough extra anions to take the electrons of the faces' cut bonds. The channel is an unstrained, ordered cell of eight atoms, and not a random alloy. The insulator was melted and quenched between the faces by the learned potential PET-MAD, with every mass set to 25 u, under restraints that keep the channel whole, its back bonds free of anions, the anions apart and the film unpolarised. Then r²SCAN relaxed it for up to about eight steps at one k-point, with the channel's inner planes held, and lined up the two sides by the potentials at their atoms. The insulator's edges are medians over 6 cells of the glass alone, which PET-MAD quenched and r²SCAN relaxed. They are from PBE0 with 1/ε∞ of exact exchange, in one snapshot of PET-MAD's zero-point and 300 K vibrations. The channel's edges are HSE06's at r²SCAN's lattice, with the valence edge raised as spin–orbit coupling raises r²SCAN's. The code is our DFT code, but for the channel's lattice and spin–orbit shift and the glass's ε∞, which are VASP's.", "check_against_measurements": {"summary": "This method failed its check, against internal photoemission from one group on 12 channels and photoemission from seven groups on silicon. Between channels, a change in the insulator's conduction edge over the channel's valence edge was 0.68 eV off (root mean square), where 0.5 was allowed and predicting no change gives 0.70. A change of insulator was 0.69 eV off for electrons, against 0.64, and 0.87 for holes, against 0.92. Without silica, both were about twice as far off as predicting no change. Against internal photoemission, the conduction edges of insulators other than silica lay 0.5 eV too low on silicon, on average, and 0.5 eV too high on germanium. Barriers for holes were 0.7 eV too high on average, and Al₂O₃'s and HfO₂'s on silicon 0.9 to 2.3 eV too high. Nine of the alloy channels weren't compared, SiGe among them. The channel's gap, which the barrier for electrons subtracts, is unchecked, as are the density, the permittivity and the bonds.", "properties": {}}, "caveats": ["The potential feels no long-range field, and it sets where the ions near the interface end up, and so the interface's dipole. Melting eight pairs again in r²SCAN moved their mean barriers by up to 0.7 eV, and the standard errors leave that out.", "A stack has a gap if r²SCAN gives it over 0.3 eV at its one k-point. The others are averaged in, and the mean is unsound if they are the majority.", "By our own rule, a cell is partly crystallised if its cations' strongest Bragg peak is over half a perfect crystal's. Glassy ones have 0.15 to 0.4 of it, and some lie between.", "The hybrid's gaps of these glasses can miss those of real films by about 2 eV either way. Silica's is 9.9 eV against a measured 8.9 (Afanas'ev and Stesmans, 2000)."], "this_stack": {"electron_barrier_ev": 1.961, "hole_barrier_ev": 2.909, "r2scan_gap_at_one_k_point_ev": 1.703}, "mean_of_all_stacks": {"electron_barrier_ev": 1.93, "hole_barrier_ev": 2.941, "percent_with_a_gap": 100.0}, "partly_crystallised": false, "strongest_bragg_peak_of_the_cations": 0.232, "mean_atom_of_the_channel_faces": {"bonds_to_insulator_anions": 2.125, "bonds_to_insulator_cations": 0.062, "bonds_along_the_face": 0.0, "share_with_under_four_bonds": 0.0}, "largest_force_left_ev_angstrom": 0.096, "quench_ps": 13.8, "structure_from_learned_potential": {"lattice_angstrom": [[11.771, 0.0, 0.0], [0.0, 11.771, 0.0], [0.0, 0.0, 31.339]], "sites_fractional": [["Al", 0.9608, 0.0015, 0.4769], ["In", 0.2808, 0.3089, 0.478], ["Al", 0.042, 0.5331, 0.4709], ["In", 0.285, 0.8022, 0.4608], ["Al", 0.5059, 0.0099, 0.4623], ["In", 0.711, 0.2156, 0.467], ["Al", 0.5086, 0.522, 0.4902], ["In", 0.768, 0.7858, 0.4574], ["As", 0.1214, 0.3817, 0.4248], ["As", 0.3853, 0.1514, 0.4264], ["As", 0.1037, 0.8904, 0.427], ["As", 0.4051, 0.6367, 0.4266], ["As", 0.6024, 0.381, 0.4281], ["As", 0.8841, 0.1348, 0.4233], ["As", 0.6118, 0.8853, 0.4128], ["As", 0.8999, 0.6356, 0.4227], ["Al", 0.0048, 0.255, 0.3767], ["In", 0.2512, 0.0119, 0.379], ["Al", 0.0081, 0.7584, 0.3751], ["In", 0.2608, 0.5108, 0.3783], ["Al", 0.504, 0.2593, 0.376], ["In", 0.7583, 0.0098, 0.3731], ["Al", 0.5024, 0.7506, 0.373], ["In", 0.7507, 0.4991, 0.3797], ["As", 0.1142, 0.125, 0.3286], ["As", 0.3858, 0.375, 0.3286], ["As", 0.1142, 0.625, 0.3286], ["As", 0.3858, 0.875, 0.3286], ["As", 0.6142, 0.125, 0.3286], ["As", 0.8858, 0.375, 0.3286], ["As", 0.6142, 0.625, 0.3286], ["As", 0.8858, 0.875, 0.3286], ["Al", 0.0, 0.0, 0.2817], ["In", 0.25, 0.25, 0.2817], ["Al", 0.0, 0.5, 0.2817], ["In", 0.25, 0.75, 0.2817], ["Al", 0.5, 0.0, 0.2817], ["In", 0.75, 0.25, 0.2817], ["Al", 0.5, 0.5, 0.2817], ["In", 0.75, 0.75, 0.2817], ["As", 0.1142, 0.375, 0.2347], ["As", 0.3858, 0.125, 0.2347], ["As", 0.1142, 0.875, 0.2347], ["As", 0.3858, 0.625, 0.2347], ["As", 0.6142, 0.375, 0.2347], ["As", 0.8858, 0.125, 0.2347], ["As", 0.6142, 0.875, 0.2347], ["As", 0.8858, 0.625, 0.2347], ["Al", 0.0, 0.25, 0.1878], ["In", 0.25, 0.0, 0.1878], ["Al", 0.0, 0.75, 0.1878], ["In", 0.25, 0.5, 0.1878], ["Al", 0.5, 0.25, 0.1878], ["In", 0.75, 0.0, 0.1878], ["Al", 0.5, 0.75, 0.1878], ["In", 0.75, 0.5, 0.1878], ["As", 0.1142, 0.125, 0.1408], ["As", 0.3858, 0.375, 0.1408], ["As", 0.1142, 0.625, 0.1408], ["As", 0.3858, 0.875, 0.1408], ["As", 0.6142, 0.125, 0.1408], ["As", 0.8858, 0.375, 0.1408], ["As", 0.6142, 0.625, 0.1408], ["As", 0.8858, 0.875, 0.1408], ["Al", 0.0021, 0.9978, 0.0946], ["In", 0.2569, 0.2455, 0.0909], ["Al", 0.9985, 0.4975, 0.0931], ["In", 0.2528, 0.7474, 0.0946], ["Al", 0.5025, 0.9981, 0.093], ["In", 0.7439, 0.2572, 0.0924], ["Al", 0.5098, 0.4944, 0.0917], ["In", 0.7547, 0.7412, 0.091], ["As", 0.1173, 0.3751, 0.0462], ["As", 0.3908, 0.1139, 0.0413], ["As", 0.1111, 0.8668, 0.0478], ["As", 0.392, 0.6268, 0.0468], ["As", 0.6001, 0.3592, 0.0414], ["As", 0.8898, 0.1253, 0.0496], ["As", 0.617, 0.8734, 0.0465], ["As", 0.8761, 0.6005, 0.0423], ["Al", 0.9999, 0.2479, 0.001], ["In", 0.2621, 0.9692, 0.0008], ["Al", 0.0054, 0.7273, 0.0037], ["In", 0.242, 0.5179, 0.0025], ["Al", 0.4928, 0.174, 0.9739], ["In", 0.7469, 0.0123, 0.0036], ["Al", 0.4908, 0.7617, 0.9983], ["In", 0.7548, 0.4437, 0.9901], ["O", 0.8912, 0.1206, 0.8052], ["O", 0.248, 0.9947, 0.932], ["Hf", 0.8846, 0.3152, 0.9064], ["Hf", 0.324, 0.7558, 0.7625], ["O", 0.3759, 0.4504, 0.5014], ["O", 0.1144, 0.3915, 0.6258], ["O", 0.6939, 0.4906, 0.663], ["O", 0.0683, 0.039, 0.7708], ["Hf", 0.2642, 0.8007, 0.6556], ["O", 0.9004, 0.8111, 0.751], ["O", 0.0291, 0.4458, 0.8962], ["O", 0.3829, 0.2511, 0.6962], ["O", 0.4003, 0.9338, 0.4891], ["Hf", 0.6295, 0.6782, 0.5587], ["O", 0.6073, 0.7337, 0.8259], ["O", 0.6485, 0.2581, 0.812], ["O", 0.4025, 0.9956, 0.8479], ["O", 0.1412, 0.2689, 0.7956], ["O", 0.1835, 0.6415, 0.864], ["O", 0.6207, 0.2828, 0.6993], ["O", 0.576, 0.8178, 0.6895], ["Hf", 0.5178, 0.3043, 0.6508], ["Hf", 0.2532, 0.9727, 0.8085], ["Hf", 0.786, 0.7815, 0.7946], ["O", 0.6243, 0.0557, 0.8466], ["O", 0.1056, 0.6377, 0.9778], ["O", 0.6781, 0.9873, 0.659], ["O", 0.3515, 0.702, 0.6983], ["O", 0.0858, 0.3315, 0.7178], ["Hf", 0.59, 0.5879, 0.7822], ["Hf", 0.7611, 0.3673, 0.7063], ["Hf", 0.3628, 0.5241, 0.6977], ["O", 0.213, 0.1244, 0.7143], ["O", 0.4815, 0.0662, 0.9305], ["Hf", 0.7879, 0.2288, 0.5888], ["O", 0.1811, 0.194, 0.6283], ["O", 0.7982, 0.6884, 0.6678], ["O", 0.6416, 0.1423, 0.9727], ["Hf", 0.5439, 0.9026, 0.8226], ["Hf", 0.1053, 0.9763, 0.7101], ["Hf", 0.4726, 0.1822, 0.8183], ["O", 0.2813, 0.441, 0.7425], ["O", 0.243, 0.0195, 0.5669], ["Hf", 0.1012, 0.5879, 0.9164], ["O", 0.4828, 0.5337, 0.8836], ["O", 0.8399, 0.9262, 0.4941], ["O", 0.9299, 0.8059, 0.9679], ["Hf", 0.8255, 0.0505, 0.6784], ["O", 0.3968, 0.2172, 0.6155], ["O", 0.5224, 0.5553, 0.7193], ["Hf", 0.5687, 0.8771, 0.6269], ["Hf", 0.7967, 0.4567, 0.532], ["O", 0.8729, 0.3184, 0.7566], ["Hf", 0.5745, 0.9727, 0.7219], ["O", 0.2779, 0.448, 0.8517], ["O", 0.2165, 0.9674, 0.6582], ["Hf", 0.6359, 0.6573, 0.6844], ["O", 0.6509, 0.5319, 0.5098], ["O", 0.2371, 0.2598, 0.8932], ["O", 0.7286, 0.4825, 0.7515], ["O", 0.7733, 0.0685, 0.5714], ["Hf", 0.3182, 0.112, 0.6636], ["O", 0.7714, 0.5948, 0.5745], ["O", 0.3969, 0.4348, 0.6439], ["Hf", 0.6536, 0.0665, 0.9119], ["O", 0.4278, 0.2991, 0.9568], ["O", 0.3138, 0.807, 0.822], ["O", 0.7681, 0.9647, 0.9367], ["O", 0.0354, 0.4727, 0.8026], ["O", 0.2183, 0.7038, 0.6084], ["O", 0.6601, 0.7855, 0.5105], ["O", 0.2372, 0.8996, 0.7472], ["O", 0.8496, 0.3994, 0.5894], ["O", 0.8849, 0.6402, 0.8117], ["Hf", 0.1094, 0.5008, 0.743], ["O", 0.9789, 0.1952, 0.596], ["Hf", 0.1335, 0.5644, 0.6252], ["O", 0.0415, 0.0717, 0.5141], ["O", 0.6737, 0.5039, 0.8282], ["O", 0.569, 0.8823, 0.8917], ["O", 0.7464, 0.2098, 0.8948], ["O", 0.1538, 0.0528, 0.8489], ["Hf", 0.4001, 0.9185, 0.9121], ["O", 0.7428, 0.0776, 0.7313], ["O", 0.8284, 0.2123, 0.655], ["O", 0.1644, 0.5907, 0.4929], ["Hf", 0.839, 0.536, 0.6314], ["O", 0.3937, 0.8538, 0.6153], ["O", 0.5723, 0.6914, 0.6224], ["O", 0.7358, 0.4238, 0.9215], ["O", 0.5298, 0.9603, 0.5656], ["O", 0.9915, 0.9906, 0.8976], ["O", 0.7655, 0.288, 0.525], ["O", 0.9011, 0.3284, 0.9709], ["O", 0.9961, 0.7053, 0.8884], ["Hf", 0.0098, 0.2076, 0.7599], ["O", 0.1123, 0.7947, 0.6894], ["O", 0.0173, 0.23, 0.8798], ["O", 0.4715, 0.6247, 0.5339], ["Hf", 0.9918, 0.992, 0.8323], ["Hf", 0.6555, 0.3658, 0.8664], ["Hf", 0.852, 0.471, 0.798], ["Hf", 0.7212, 0.1122, 0.7951], ["O", 0.6842, 0.6968, 0.749], ["O", 0.0803, 0.1634, 0.9679], ["Hf", 0.8767, 0.8352, 0.9105], ["O", 0.0873, 0.8528, 0.8174], ["O", 0.4243, 0.3088, 0.7846], ["O", 0.2188, 0.2656, 0.5442], ["O", 0.4591, 0.0194, 0.6788], ["O", 0.2459, 0.4963, 0.5779], ["Hf", 0.0108, 0.2727, 0.6559], ["O", 0.4697, 0.8682, 0.7635], ["Hf", 0.118, 0.1335, 0.5637], ["O", 0.6865, 0.9243, 0.7846], ["O", 0.5681, 0.6886, 0.9609], ["O", 0.9441, 0.9278, 0.6796], ["O", 0.5456, 0.0832, 0.7719], ["O", 0.9787, 0.5918, 0.7245], ["Hf", 0.056, 0.6915, 0.8231], ["Hf", 0.5864, 0.6986, 0.8999], ["O", 0.8361, 0.3725, 0.8478], ["O", 0.8621, 0.8781, 0.8415], ["O", 0.6959, 0.8344, 0.5865], ["O", 0.176, 0.6506, 0.7742], ["O", 0.9831, 0.6301, 0.6317], ["O", 0.9917, 0.1339, 0.6995], ["Hf", 0.9477, 0.7423, 0.6959], ["Hf", 0.6951, 0.9532, 0.5379], ["O", 0.2889, 0.7728, 0.5287], ["O", 0.7504, 0.7284, 0.9005], ["Hf", 0.3666, 0.3757, 0.9065], ["O", 0.497, 0.2904, 0.8723], ["Hf", 0.2894, 0.2607, 0.7511], ["O", 0.4063, 0.7453, 0.8927], ["Hf", 0.2684, 0.3319, 0.6022], ["Hf", 0.1331, 0.3517, 0.8527], ["Hf", 0.3638, 0.9136, 0.5539], ["O", 0.9058, 0.4095, 0.6698], ["Hf", 0.2961, 0.599, 0.5321], ["O", 0.1917, 0.5543, 0.6829], ["Hf", 0.1236, 0.1064, 0.9114], ["O", 0.2571, 0.5002, 0.9353], ["O", 0.6335, 0.2785, 0.6066], ["O", 0.6232, 0.0654, 0.4908], ["Hf", 0.3525, 0.6176, 0.8531], ["O", 0.3958, 0.858, 0.9739], ["O", 0.3233, 0.1212, 0.7893], ["O", 0.4192, 0.6188, 0.7929], ["O", 0.939, 0.4869, 0.5055]]}, "structure_after_r2scan": {"lattice_angstrom": [[11.771, 0.0, 0.0], [0.0, 11.771, 0.0], [0.0, 0.0, 31.339]], "sites_fractional": [["Al", 0.9581, 0.9952, 0.4771], ["In", 0.2782, 0.3051, 0.4782], ["Al", 0.0347, 0.5273, 0.4726], ["In", 0.2813, 0.7966, 0.4622], ["Al", 0.5041, 0.0056, 0.4641], ["In", 0.7056, 0.208, 0.4674], ["Al", 0.4993, 0.5193, 0.4916], ["In", 0.7663, 0.7816, 0.4586], ["As", 0.1185, 0.379, 0.4259], ["As", 0.3848, 0.1487, 0.4274], ["As", 0.1026, 0.8858, 0.4275], ["As", 0.4018, 0.6342, 0.4272], ["As", 0.5992, 0.377, 0.4289], ["As", 0.8821, 0.1324, 0.4246], ["As", 0.6114, 0.8826, 0.4143], ["As", 0.8987, 0.6337, 0.4235], ["Al", 0.0023, 0.2529, 0.377], ["In", 0.2494, 0.0092, 0.3795], ["Al", 0.0062, 0.7563, 0.3751], ["In", 0.2579, 0.5074, 0.3788], ["Al", 0.5028, 0.2569, 0.3759], ["In", 0.7569, 0.0081, 0.3735], ["Al", 0.5015, 0.7494, 0.3735], ["In", 0.7488, 0.4968, 0.3804], ["As", 0.1142, 0.125, 0.3286], ["As", 0.3858, 0.375, 0.3286], ["As", 0.1142, 0.625, 0.3286], ["As", 0.3858, 0.875, 0.3286], ["As", 0.6142, 0.125, 0.3286], ["As", 0.8858, 0.375, 0.3286], ["As", 0.6142, 0.625, 0.3286], ["As", 0.8858, 0.875, 0.3286], ["Al", 0.0, 0.0, 0.2817], ["In", 0.25, 0.25, 0.2817], ["Al", 0.0, 0.5, 0.2817], ["In", 0.25, 0.75, 0.2817], ["Al", 0.5, 0.0, 0.2817], ["In", 0.75, 0.25, 0.2817], ["Al", 0.5, 0.5, 0.2817], ["In", 0.75, 0.75, 0.2817], ["As", 0.1142, 0.375, 0.2347], ["As", 0.3858, 0.125, 0.2347], ["As", 0.1142, 0.875, 0.2347], ["As", 0.3858, 0.625, 0.2347], ["As", 0.6142, 0.375, 0.2347], ["As", 0.8858, 0.125, 0.2347], ["As", 0.6142, 0.875, 0.2347], ["As", 0.8858, 0.625, 0.2347], ["Al", 0.0, 0.25, 0.1878], ["In", 0.25, 0.0, 0.1878], ["Al", 0.0, 0.75, 0.1878], ["In", 0.25, 0.5, 0.1878], ["Al", 0.5, 0.25, 0.1878], ["In", 0.75, 0.0, 0.1878], ["Al", 0.5, 0.75, 0.1878], ["In", 0.75, 0.5, 0.1878], ["As", 0.1142, 0.125, 0.1408], ["As", 0.3858, 0.375, 0.1408], ["As", 0.1142, 0.625, 0.1408], ["As", 0.3858, 0.875, 0.1408], ["As", 0.6142, 0.125, 0.1408], ["As", 0.8858, 0.375, 0.1408], ["As", 0.6142, 0.625, 0.1408], ["As", 0.8858, 0.875, 0.1408], ["Al", 0.0025, 0.9962, 0.0944], ["In", 0.2568, 0.2448, 0.0911], ["Al", 0.9982, 0.4964, 0.0928], ["In", 0.252, 0.7473, 0.0948], ["Al", 0.5025, 0.997, 0.0927], ["In", 0.7444, 0.2561, 0.0925], ["Al", 0.5091, 0.4936, 0.0918], ["In", 0.7558, 0.7392, 0.0914], ["As", 0.1151, 0.3704, 0.0459], ["As", 0.3901, 0.114, 0.0415], ["As", 0.1084, 0.8627, 0.0473], ["As", 0.3883, 0.623, 0.0472], ["As", 0.5971, 0.355, 0.0416], ["As", 0.8873, 0.1217, 0.0494], ["As", 0.6158, 0.869, 0.0467], ["As", 0.8716, 0.5954, 0.0424], ["Al", 0.9976, 0.2421, 0.0009], ["In", 0.2611, 0.9665, 0.0022], ["Al", 0.0016, 0.7211, 0.0041], ["In", 0.2386, 0.5138, 0.0026], ["Al", 0.4894, 0.1681, 0.9729], ["In", 0.7444, 0.0076, 0.0036], ["Al", 0.4875, 0.7569, 0.9995], ["In", 0.7516, 0.4361, 0.9894], ["O", 0.8871, 0.1049, 0.8049], ["O", 0.2424, 0.987, 0.9333], ["Hf", 0.8824, 0.3044, 0.9066], ["Hf", 0.3172, 0.7424, 0.7619], ["O", 0.3686, 0.4472, 0.5034], ["O", 0.1068, 0.3791, 0.6258], ["O", 0.6846, 0.4739, 0.6635], ["O", 0.0662, 0.0239, 0.7714], ["Hf", 0.2558, 0.7862, 0.6541], ["O", 0.8918, 0.7957, 0.7508], ["O", 0.0229, 0.4318, 0.8969], ["O", 0.3784, 0.2348, 0.6964], ["O", 0.3975, 0.9292, 0.4902], ["Hf", 0.6242, 0.6677, 0.5597], ["O", 0.6005, 0.7198, 0.8275], ["O", 0.6463, 0.2413, 0.8121], ["O", 0.396, 0.9796, 0.8481], ["O", 0.1347, 0.256, 0.7952], ["O", 0.1745, 0.6324, 0.8654], ["O", 0.6143, 0.2651, 0.6999], ["O", 0.5691, 0.803, 0.6909], ["Hf", 0.5133, 0.2913, 0.6513], ["Hf", 0.2479, 0.9606, 0.8076], ["Hf", 0.7788, 0.7674, 0.7944], ["O", 0.6192, 0.0402, 0.8465], ["O", 0.0999, 0.6297, 0.978], ["O", 0.6692, 0.9729, 0.6611], ["O", 0.3432, 0.6896, 0.6975], ["O", 0.0808, 0.3172, 0.7177], ["Hf", 0.5811, 0.5714, 0.783], ["Hf", 0.7545, 0.3509, 0.7062], ["Hf", 0.3552, 0.5113, 0.6974], ["O", 0.2075, 0.1097, 0.7145], ["O", 0.4761, 0.0594, 0.9304], ["Hf", 0.7836, 0.2164, 0.5891], ["O", 0.1756, 0.1839, 0.6296], ["O", 0.7902, 0.6711, 0.6701], ["O", 0.6374, 0.1337, 0.9725], ["Hf", 0.5372, 0.8874, 0.8235], ["Hf", 0.0993, 0.9622, 0.7099], ["Hf", 0.4694, 0.1708, 0.8173], ["O", 0.2751, 0.4268, 0.7418], ["O", 0.2408, 0.0123, 0.57], ["Hf", 0.0927, 0.5754, 0.9172], ["O", 0.4685, 0.5266, 0.8849], ["O", 0.8379, 0.9205, 0.4961], ["O", 0.9259, 0.7985, 0.9681], ["Hf", 0.8189, 0.0376, 0.677], ["O", 0.392, 0.2049, 0.616], ["O", 0.5134, 0.5408, 0.7201], ["Hf", 0.5599, 0.8638, 0.6281], ["Hf", 0.7889, 0.4453, 0.533], ["O", 0.8682, 0.304, 0.7565], ["Hf", 0.5688, 0.9597, 0.7219], ["O", 0.2681, 0.4394, 0.8516], ["O", 0.2103, 0.9528, 0.6584], ["Hf", 0.6274, 0.6427, 0.6854], ["O", 0.6403, 0.5197, 0.5129], ["O", 0.232, 0.2488, 0.8922], ["O", 0.7209, 0.4664, 0.7515], ["O", 0.7703, 0.0516, 0.5775], ["Hf", 0.3115, 0.0981, 0.6629], ["O", 0.7656, 0.5827, 0.5756], ["O", 0.3926, 0.4219, 0.6448], ["Hf", 0.6482, 0.0539, 0.9118], ["O", 0.4246, 0.293, 0.9556], ["O", 0.3031, 0.7922, 0.8216], ["O", 0.763, 0.954, 0.9371], ["O", 0.0292, 0.4621, 0.803], ["O", 0.2116, 0.6877, 0.6066], ["O", 0.661, 0.7759, 0.5124], ["O", 0.2296, 0.8849, 0.747], ["O", 0.8444, 0.3869, 0.5901], ["O", 0.8743, 0.6257, 0.8121], ["Hf", 0.1035, 0.487, 0.743], ["O", 0.9731, 0.1821, 0.5972], ["Hf", 0.1242, 0.5499, 0.6251], ["O", 0.0386, 0.0628, 0.515], ["O", 0.6653, 0.4866, 0.8286], ["O", 0.5631, 0.8723, 0.8936], ["O", 0.7429, 0.1962, 0.8947], ["O", 0.1492, 0.0344, 0.8495], ["Hf", 0.3932, 0.9111, 0.9129], ["O", 0.7421, 0.0611, 0.7312], ["O", 0.8223, 0.203, 0.6565], ["O", 0.1533, 0.5842, 0.4981], ["Hf", 0.8303, 0.5219, 0.6323], ["O", 0.3864, 0.8393, 0.6151], ["O", 0.5658, 0.6774, 0.6237], ["O", 0.7319, 0.4108, 0.9211], ["O", 0.5262, 0.9503, 0.5675], ["O", 0.986, 0.977, 0.8976], ["O", 0.7592, 0.2757, 0.5265], ["O", 0.8976, 0.3226, 0.9714], ["O", 0.9853, 0.6896, 0.8886], ["Hf", 0.0041, 0.1916, 0.7597], ["O", 0.1057, 0.7804, 0.6887], ["O", 0.0119, 0.2163, 0.8791], ["O", 0.4638, 0.6227, 0.5349], ["Hf", 0.9859, 0.9754, 0.8323], ["Hf", 0.6536, 0.3473, 0.8663], ["Hf", 0.8444, 0.4569, 0.7977], ["Hf", 0.7171, 0.0946, 0.7947], ["O", 0.6747, 0.6808, 0.7505], ["O", 0.0744, 0.1562, 0.967], ["Hf", 0.8704, 0.822, 0.9108], ["O", 0.0755, 0.834, 0.817], ["O", 0.4185, 0.2973, 0.7842], ["O", 0.2138, 0.2554, 0.5449], ["O", 0.4517, 0.0027, 0.6784], ["O", 0.2431, 0.4837, 0.58], ["Hf", 0.0053, 0.2608, 0.6565], ["O", 0.4604, 0.8579, 0.7648], ["Hf", 0.1137, 0.1236, 0.5645], ["O", 0.6779, 0.9095, 0.7843], ["O", 0.5602, 0.6801, 0.962], ["O", 0.9361, 0.9134, 0.6802], ["O", 0.5422, 0.0733, 0.7708], ["O", 0.9741, 0.5812, 0.7259], ["Hf", 0.0474, 0.673, 0.8231], ["Hf", 0.578, 0.689, 0.9011], ["O", 0.8333, 0.3598, 0.8479], ["O", 0.8514, 0.8665, 0.8417], ["O", 0.6888, 0.8227, 0.5886], ["O", 0.1719, 0.6343, 0.7747], ["O", 0.9745, 0.6171, 0.6328], ["O", 0.9859, 0.1189, 0.6996], ["Hf", 0.941, 0.729, 0.6953], ["Hf", 0.6931, 0.9431, 0.5399], ["O", 0.2813, 0.7692, 0.5298], ["O", 0.7421, 0.7169, 0.903], ["Hf", 0.3613, 0.3682, 0.9053], ["O", 0.492, 0.2806, 0.8711], ["Hf", 0.2841, 0.2465, 0.7505], ["O", 0.3984, 0.7396, 0.8927], ["Hf", 0.2633, 0.3201, 0.6026], ["Hf", 0.1273, 0.3393, 0.8524], ["Hf", 0.3605, 0.9076, 0.5544], ["O", 0.9004, 0.399, 0.6712], ["Hf", 0.2871, 0.5949, 0.5356], ["O", 0.1838, 0.542, 0.6825], ["Hf", 0.1171, 0.0949, 0.911], ["O", 0.2496, 0.4897, 0.9356], ["O", 0.6293, 0.264, 0.6077], ["O", 0.6198, 0.0585, 0.4943], ["Hf", 0.3421, 0.612, 0.8531], ["O", 0.3928, 0.8535, 0.9754], ["O", 0.3191, 0.1087, 0.7896], ["O", 0.4124, 0.6083, 0.7933], ["O", 0.9287, 0.4765, 0.5052]]}, "definitions": "The barrier for holes is the channel's valence edge less the insulator's, and that for electrons is the insulator's conduction edge less the channel's. By our own rule, the glass's valence edge passes over one filled level for every 20 anions, which in oxides usually puts it 0.2 to 0.7 eV under the highest, and with nitrogen can put it further. Its conduction edge passes over up to as many empty levels that are spread over fewer than ten atoms.", "run_times": ["r²SCAN and HSE06 on the channel's crystal in our DFT code (8 atoms): 322 s on 16 vCPUs (Intel Xeon).", "melt, quench and vibrations of the glass with PET-MAD, 6 runs (99 atoms): 858 to 1,550 s each on 4 vCPUs (AMD EPYC, Intel Xeon).", "r²SCAN relaxation of the glass in our DFT code, 6 runs (99 atoms): 121 to 575 s each on 16 vCPUs (AMD EPYC, Intel Xeon).", "levels of the glass in our DFT code, once with HSE06 and twice with dielectric-dependent PBE0, 6 runs (99 atoms): 457 to 883 s each on 16 vCPUs (AMD EPYC, Intel Xeon).", "melt and quench of the insulator on the channel with PET-MAD, 10 runs (238 atoms): 552 to 1,368 s each on 16 vCPUs (AMD EPYC, Intel Xeon).", "r²SCAN relaxation of the stack in our DFT code, 10 runs (238 atoms): 371 to 813 s each on 16 vCPUs (AMD EPYC, Intel Xeon)."]}